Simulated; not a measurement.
{"formula": "Ti3BrCl7", "space_group": "P1", "property": "Bader charges", "method": {"name": "r²SCAN+U+rVV10 (U = 1.4 eV on Ti), with Bader's analysis of the density", "program": "our DFT code", "known_error": "In our tests on over 100 crystals, our DFT code's and VASP's mean charges of an element differed by 0.01 e in the median, and by about 0.3 e at most, in perchlorates, where our DFT code's match a calculation with all the electrons."}, "notes": ["Sites are numbered by element in the order of the structure's list, and are given only where an element's atoms differ by 0.05 e or more.", "A Bader charge is not an oxidation state: in a salt it's usually smaller, and in an alloy it also counts how the atoms share the space.", "Our own script averages the atoms' charges, and gives any maximum of the density on a bond between two like atoms of a non-metal or metalloid to those atoms.", "The remaining notes are on the crystal's structure and ground state.", "In our tests on five chlorides and bromides, the gap in r²SCAN with a U was up to 1.5 eV too narrow.", "r²SCAN+U+rVV10 can choose the wrong magnetic order, or give one to a crystal that really has none.", "With a U, an order of the d orbitals can distort a crystal far more than it really does."], "caution": "The crystal's structure or ground state is in some doubt; see the notes after the results.", "values": {"mean_charges_e": {"Ti": 1.79, "Br": -0.62, "Cl": -0.68}, "charges_of_unlike_sites_e": {"Ti1": 1.65, "Ti2": 1.88, "Ti3": 1.83}, "mean_basin_volumes_Å3": {"Ti": 10.1, "Br": 30.7, "Cl": 28.7}}, "structure": {"cell": {"a": 5.943, "b": 7.085, "c": 7.153, "alpha": 60.85, "beta": 89.98, "gamma": 89.83}, "sites": [["Ti", "1a", 0, 0, 0], ["Ti", "1a", 0.0005, 0.0129, 0.4933], ["Ti", "1a", 0.9984, 0.5266, 0.995], ["Br", "1a", 0.7266, 0.183, 0.1648], ["Cl", "1a", 0.221, 0.3402, 0.8498], ["Cl", "1a", 0.2234, 0.3449, 0.3261], ["Cl", "1a", 0.2288, 0.8502, 0.3348], ["Cl", "1a", 0.2527, 0.8467, 0.8204], ["Cl", "1a", 0.7598, 0.679, 0.1563], ["Cl", "1a", 0.7716, 0.6865, 0.6674], ["Cl", "1a", 0.773, 0.1636, 0.665]], "relaxed_in": "r²SCAN+U+rVV10 (U = 1.4 eV on Ti)", "starting_structure": "a calculated one from the Alexandria database"}, "ground_state": {"method": "r²SCAN+U+rVV10", "program": "our DFT code", "energy_above_hull_meV_per_atom": 7, "magnetic_order": "antiferromagnetic"}, "notes_on_the_results": {"notes": ["The remaining notes are on the crystal's structure and ground state.", "The crystal's relaxation began in space group P3m1 with 11 atoms in the primitive cell, and didn't keep that symmetry.", "Against the structure on which the magnetic orders were first compared, the lowest one's relaxation strains the crystal by up to 1.1% and shifts atoms by up to 0.13 Å."]}, "run_times": {"this_property": ["Our DFT code, r²SCAN+U+rVV10 single point with Bader charges (22 atoms, 80 k-points, spin-polarised): 74 s on 16 vCPUs (Intel Xeon)."]}}